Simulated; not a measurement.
{"material": "perovskite SrTiO₃ with 1 La for Sr and 1 Al for Ti in 4 formula units, in the lowest arrangement found, as a (001) film at +1% biaxial strain", "wanted": "its permittivity, soft modes and gap, as a capacitor's dielectric", "series": ["perovskite SrTiO₃ with 1 La for Sr and 1 Al for Ti in 4 formula units, in the lowest arrangement found, as a (001) film under biaxial strain: the strain changes"], "method": "Plane-wave PAW DFT in VASP 6.6.1 (a patched build, r10), at 0 K and without spin, in a neutral periodic cell, Sr₃LaTi₃AlO₁₂. It has a cutoff of 600 eV, mostly the GW potentials, a correction for Pulay stress, and 16 k-points, moved a quarter of a step off Γ. The learned potential PET-MAD searched for distortions from 33 shaken starts, and PBEsol relaxed its lowest minimum. As the cell repeats, its added La and Al atoms form endless rows of sites under 4 Å apart. Each functional relaxed the atoms and the lattice itself, and went on downhill wherever a vibration at Γ was unstable, alone or with a strain, whose stiffness was taken from the learned potential. So only distortions with this cell's period were tried. The film is a bulk cell with no surfaces, which can stretch and shear out of its plane. Its strain is counted from the stress-free cell's lattice in the same functional, made cubic at its own volume, and is positive in tension. Force constants are by central differences: along all 57 directions in PBEsol, and along the soft and polar ones (12 in r²SCAN+rVV10 and 10 in the LDA) in the others, with PBEsol's between the rest. Optical permittivities and Born charges are by perturbation theory, which VASP doesn't have for meta-GGAs. So each permittivity that is labelled r²SCAN+rVV10 has that functional's structure and forces, but PBEsol's optical part and Born charges on that structure. For fields of 1 MV/cm, the atoms are relaxed at fixed strain under the field's forces on their zero-field Born charges, with the symmetry that the field leaves. Gaps are on a finer mesh through Γ. A hybrid's is for the r²SCAN+rVV10 structure, as PBEsol's gap there plus the hybrid's change from it on a coarse mesh. The dielectric-dependent hybrid is PBE0 with its share of exact exchange set to 1 over PBEsol's mean optical permittivity there.", "definitions": "Permittivities are relative and at fixed strain, for one domain with classical ions at 0 K, and have no part from moving walls, hopping defects or carriers. a, b and c are the conventional axes of the ideal perovskite structure, as this cell deforms them. Where it shears them, values along a, b and c are along the three perpendicular directions that lie nearest to them. A mean is a third of the trace. A numerical range is for every force constant being 0.1 eV/Å² stiffer or softer, and a permittivity is given as over a value where a direction that carries a dipole is too flat to resolve. The permittivity between two fields is the change in electric displacement over the change in field, each applied to the relaxed cell. An axis's soft mode is the lowest transverse vibration that gives at least a tenth of the ions' permittivity along it, or else the one that gives most. Where several give about a tenth, a slight change in the forces can change which that is. Even with no strain, a film's plane can split equal vibrations, and so their share. A negative frequency is an imaginary one. A polar distortion is one that allows a polarisation which the ions on their ideal sites wouldn't, and may be only a dopant's off-centring. Shifts are from the nearest ideal sites, less the anions' mean shift. Their polarisation has no part from the electrons, and includes that of the atoms that move around a dopant or vacancy, which isn't ferroelectricity. Space groups hold within 0.012 Å, and coordinations are Hoppe's effective ones. A cell's framework is the bonds of the cations on Ti's sites, up to 1.3 times each one's mean length. The cell counts as its phase while it keeps most of the ideal framework's bonds, gains few others, and keeps roughly its shape, so it may be tilted, distorted, or rebuilt around a dopant.", "known_errors": ["Against measurements, where the first method is judged by marks that were set beforehand. In these checks alone, a cell with any polar distortion counts as having a 1/ε of 0, since none of the measured crystals is ferroelectric.", "1/ε of titanates and KTaO₃ at room temperature, in r²SCAN+rVV10, PBEsol and the LDA: 5 values are off by a mean 46%, 61% and 32%, or with signs −43%, −61% and −12% (mark 20%). That misses. Scored again afterwards, with each polar cell's own permittivity: 5 values are off by a mean 36%, 42% and 32%, or with signs −33%, −41% and −12%.", "1/ε of rutile, titanates and BaZrO₃ under 50 K, in r²SCAN+rVV10, PBEsol and the LDA: 6 values are off by a mean 32%, 49% and 31%, or with signs −27%, −49% and −2.7% (mark 20%). That misses.", "1/ε between undoped oxides or their axes, in r²SCAN+rVV10, PBEsol and the LDA: 20 changes are off by 23%, 24% and 26% of their mean size (mark 50%); the sign is right in 20, 20 and 20 of 20 (mark 80%). That passes. Scored again afterwards, with each polar cell's own permittivity: 20 changes are off by 24%, 26% and 26% of their mean size; the sign is right in 20, 19 and 20 of 20.", "1/ε with doping or alloying, in rutile, perovskites and MgO, where Al in rutile has only a sign, in r²SCAN+rVV10, PBEsol and the LDA: 7 changes are off by 132%, 122% and 136% of their mean size (mark 50%); the sign is right in 8, 5 and 7 of 10 (mark 80%). That misses. Scored again afterwards, with each polar cell's own permittivity: 7 changes are off by 62%, 72% and 63% of their mean size; the sign is right in 8, 6 and 7 of 10.", "Whether a crystal, alloy or strained film is ferroelectric when cold, in r²SCAN+rVV10, PBEsol and the LDA: it's right in 17, 15 and 17 of 19 (mark 80%). That passes.", "Anatase's soft mode under strain, with no measurement on strained rutile, in r²SCAN+rVV10, PBEsol and the LDA: 3 changes are off by 113%, 121% and 62% of their mean size (mark 50%); the sign is right in 3, 3 and 3 of 3 (mark 100%). That misses.", "SrTiO₃'s permittivity between ±1 MV/cm at room temperature, from a fit that is probably extrapolated, and which of two directions in rutile a field lowers more, in r²SCAN+rVV10, PBEsol and the LDA: 1 value is off by 39%, 54% and 17%, or with signs 39%, 54% and 17% (mark 30%); the sign is right in 1, 1 and 1 of 1 (mark 100%). That misses.", "Undoped oxides' soft modes at room temperature, in r²SCAN+rVV10, PBEsol and the LDA: 11 values are off by a mean 17%, 27% and 15%, or with signs −14%, −27% and −9% (mark 15%). That misses.", "Lattice constants from rutile to RuO₂, IrO₂ and SnO₂, in r²SCAN+rVV10, PBEsol and the LDA: 6 changes are off by 10%, 17% and 16% of their mean size (mark 20%); the sign is right in 6, 6 and 6 of 6 (mark 100%). That passes.", "Undoped oxides' lattice constants at room temperature, in r²SCAN+rVV10, PBEsol and the LDA: 12 values are off by a mean 0.2%, 0.3% and 1.2%, or with signs −0.2%, −0.3% and −1.2% (mark 0.5%). That passes.", "Undoped oxides' optical permittivity, which for the first method is PBEsol's on its structure, in r²SCAN+rVV10, PBEsol and the LDA: 7 values are off by a mean 15%, 16% and 15%, or with signs 15%, 16% and 15% (mark 10%). That misses.", "Undoped oxides' gaps, mostly optical ones, in HSE06, the dielectric-dependent hybrid, r²SCAN+rVV10, PBEsol and the LDA: 18 values are off by a mean 8%, 6%, 29%, 42% and 40%, or with signs −2.6%, 3.0%, −29%, −42% and −40% (mark 10%); 11 changes are off by 38%, 20%, 38%, 48% and 43% of their mean size (mark 50%); the sign is right in 10, 11, 10, 9 and 10 of 11 (mark 80%). That passes.", "Undoped SrTiO₃ is slightly ferroelectric here in r²SCAN+rVV10 and PBEsol, but not in the LDA, so a change that undoes this can raise its permittivity. The real crystal isn't polar even when cold, because of its ions' quantum motion, which is left out here.", "A ferroelectric cell's permittivity is that of one frozen domain. So a dopant or strain that makes it more polar can lower it here, and yet raise it at room temperature, by bringing the Curie point nearer. No such permittivity has a check against measurements.", "A finer k-mesh moved a soft mode's force constant by up to 0.1 eV/Å² in rutile, anatase and SrTiO₃, which is about 3% of a permittivity of 100, and 30% of one of 1,000. Equivalent axes can differ by as much. Four cases were repeated whole on finer meshes, which moved their gaps by under 1%.", "In the first 63 repeats in Quantum ESPRESSO, with other potentials, PBEsol's 1/ε differed by a median 3%. Soft crystals differed more: KTaO₃'s permittivity was about 330 here and 2,500 there, and BaO's 109 and 75.", "A doped cell is one arrangement, and not an average over them. So the arrangement, and the cell's shape, can decide the sign of a change, and of a trend with the share.", "The learned potential slightly favours polar forms. Of the first 135 cells that were searched again from another seed, two ended lower, by 1 and 4 meV per formula unit. "], "doubts": ["Some of these results are doubtful; see the notes after them."], "static_permittivity_normal_to_the_film": {"r²SCAN+rVV10": 57.0, "LDA": 53.1}, "mean_static_permittivity": {"r²SCAN+rVV10": 161, "LDA": 128}, "principal_static_permittivities": {"r²SCAN+rVV10": [56.4, 160, 266], "LDA": [51.8, 132, 201]}, "optical_permittivity_along_a_b_c": {"LDA": [5.63, 5.77, 5.72]}, "normal to the film": {"static_permittivity's_numerical_range": {"r²SCAN+rVV10": [55.3, 60.6], "LDA": [51.4, 57.6]}, "permittivity_between_fields_of_±1_MV_per_cm": {"r²SCAN+rVV10": 56.7, "LDA": 53.0}, "polarisation_gained_in_each_field_uC_per_cm2": {"r²SCAN+rVV10": [4.9, 4.95], "LDA": [4.56, 4.65]}, "energy_stored_in_each_field_J_per_cm3": {"r²SCAN+rVV10": [2.44, 2.46], "LDA": [2.27, 2.32]}}, "soft_mode_along_a_b_c_per_cm": {"r²SCAN+rVV10": [37, 57, 159], "LDA": [39, 61, 162]}, "its_share_of_the_ions'_permittivity": {"r²SCAN+rVV10": [0.1, 0.23, 0.1], "LDA": [0.15, 0.19, 0.12]}, "gap_eV": {"r²SCAN+rVV10": 2.32, "LDA": 1.96, "HSE06": 3.45, "dielectric-dependent hybrid": 3.52}, "dielectric-dependent_hybrid's_share_of_exact_exchange": 0.175, "space_group": {"r²SCAN+rVV10": "P1, with a polar distortion", "PBEsol": "P1, with a polar distortion", "LDA": "P1, with a polar distortion"}, "a_b_c_A": {"r²SCAN+rVV10": [3.904, 3.904, 3.847], "LDA": [3.864, 3.864, 3.808]}, "angles_deg": {"r²SCAN+rVV10": [90.1, 90.0, 90.0], "LDA": [90.2, 89.9, 90.0]}, "volume_per_formula_unit_A3": {"r²SCAN+rVV10": 58.62, "LDA": 56.85}, "mean_polar_shift_of_Ti_along_a_b_c_A": {"r²SCAN+rVV10": [-0.006, -0.028, -0.007], "LDA": [-0.005, -0.019, -0.007]}, "polarisation_of_the_ions'_shifts_by_formal_charges_uC_per_cm2": {"r²SCAN+rVV10": 4.2, "LDA": 3.3}, "mean_angle_at_the_anions_that_join_octahedra_deg": {"r²SCAN+rVV10": 170.7, "LDA": 168.9}, "as_a_film": {"normal_along_a_b_c": [0.0, 0.0, 1.0], "mean_stress_in_the_plane_GPa": {"r²SCAN+rVV10": 3.7, "LDA": 3.8}, "energy_over_the_stress-free_cell_meV_per_formula_unit": {"r²SCAN+rVV10": 19.0, "LDA": 20.2}}, "what_explains_them_in_r²SCAN+rVV10": {"by_element": {"Sr": {"mean_bond_A": 2.73, "shortest_bond_A": 2.573, "coordination": 11.3, "largest_shift_A": 0.07}, "La": {"mean_bond_A": 2.674, "shortest_bond_A": 2.554, "coordination": 10.9, "largest_shift_A": 0.1}, "Ti": {"mean_bond_A": 1.954, "shortest_bond_A": 1.915, "coordination": 6.0, "largest_shift_A": 0.04}, "Al": {"mean_bond_A": 1.931, "shortest_bond_A": 1.914, "coordination": 6.0, "largest_shift_A": 0.01}, "O": {"largest_shift_A": 0.29}}, "framework's_bonds": {"ideal": 24, "lost": 0, "new": 0}, "valence_edge": {"over_the_mean_potential_at_the_oxygen_cores_eV": 122.16, "elements'_shares": {"O": 0.97}}, "conduction_edge": {"over_the_mean_potential_at_the_oxygen_cores_eV": 124.49, "elements'_shares": {"Ti": 0.95}}}, "changes": {"from": "perovskite SrTiO₃ with 1 La for Sr and 1 Al for Ti in 4 formula units, in the lowest arrangement found, as a (001) film at 0% biaxial strain", "1000 over the static permittivity normal to the film": {"r²SCAN+rVV10": 1.0, "LDA": 0.3, "methods_agree_on_the_sign": "too close to tell"}, "1000 over the mean static permittivity": {"r²SCAN+rVV10": -0.2, "LDA": -2.5, "methods_agree_on_the_sign": "too close to tell"}, "the permittivity between fields of ±1 MV/cm normal to the film": {"r²SCAN+rVV10": -3.3, "LDA": -0.8, "methods_agree_on_the_sign": "too close to tell"}, "the gap, in eV": {"r²SCAN+rVV10": -0.04, "LDA": -0.06, "HSE06": -0.04, "dielectric-dependent hybrid": -0.04, "methods_agree_on_the_sign": "too close to tell"}}, "r²SCAN+rVV10_structure": {"cell_A": [[3.904, 3.904, 0.0], [3.904, -3.904, 0.0], [-0.006, 0.018, -7.694]], "fractional_positions": {"Sr": "0.9976 0.0026 0.4937; 0.0002 0.9987 0.0087; 0.5014 0.4984 0.0063", "La": "0.4934 0.5055 0.4894", "Ti": "0.9969 0.5033 0.7534; 0.4957 0.0022 0.7511; 0.4986 0.0004 0.2482", "Al": "0.9995 0.5004 0.2500", "O": "0.0302 0.5099 0.4979; 0.9807 0.4885 0.0018; 0.2303 0.2255 0.7532; 0.4793 0.9821 0.5005; 0.2558 0.2587 0.2497; 0.5247 0.0116 0.9990; 0.2777 0.7238 0.7621; 0.2467 0.7505 0.2370; 0.7229 0.2761 0.7255; 0.7719 0.7701 0.7420; 0.7517 0.2521 0.2703; 0.7448 0.7397 0.2602"}}, "notes_on_the_results": {"doubts": ["In PBEsol a vibration that carries a dipole is so soft that the static permittivity normal to the film is uncertain by more than 20%.", "The dopants have one of several orientations to the film, the same at every strain. In the stress-free cell, PBEsol's permittivity is 68.8 normal to this plane, and 68.8 to 189 over the planes that are equivalent without dopants or distortions.", "In r²SCAN+rVV10, PBEsol and the LDA the cell is polar, so its permittivity may be a frozen ferroelectric's, and far from that at room temperature."]}, "run_times": ["a search with the learned potential PET-MAD, 2 runs (20 atoms): 79 to 120 s each on 16 vCPUs (AMD EPYC, Intel Xeon).", "PBEsol relaxation in VASP, 4 runs (20 atoms): 177 to 287 s each on 16 vCPUs (AMD EPYC).", "PBEsol forces on displaced atoms in VASP, 14 runs (20 atoms): 586 to 1,162 s each on 16 vCPUs (AMD EPYC, Intel Xeon).", "r²SCAN+rVV10 relaxation in VASP, 3 runs (20 atoms): 877 to 1,617 s each on 16 vCPUs (AMD EPYC, Intel Xeon).", "PBEsol permittivity and Born charges by perturbation theory in VASP, 3 runs (20 atoms): 465 to 1,072 s each on 16 vCPUs (AMD EPYC, Intel Xeon).", "r²SCAN+rVV10 forces on displaced atoms in VASP, 9 runs (20 atoms): 475 to 966 s each on 16 vCPUs (AMD EPYC).", "r²SCAN+rVV10 relaxation under constant forces in VASP, 5 runs (20 atoms): 421 to 1,403 s each on 16 vCPUs (AMD EPYC).", "r²SCAN+rVV10 levels on a fine mesh in VASP (20 atoms): 322 s on 16 vCPUs (AMD EPYC).", "PBEsol relaxation under constant forces in VASP, 2 runs (20 atoms): 344 to 464 s each on 16 vCPUs (AMD EPYC).", "PBEsol levels on a fine mesh in VASP, 3 runs (20 atoms): 118 to 212 s each on 16 vCPUs (AMD EPYC, Intel Xeon).", "LDA relaxation in VASP, 2 runs (20 atoms): 291 to 315 s each on 16 vCPUs (AMD EPYC, Intel Xeon).", "LDA forces on displaced atoms in VASP, 4 runs (20 atoms): 126 to 658 s each on 16 vCPUs (AMD EPYC, Intel Xeon).", "LDA permittivity and Born charges by perturbation theory in VASP (20 atoms): 733 s on 16 vCPUs (AMD EPYC).", "LDA relaxation under constant forces in VASP, 2 runs (20 atoms): 191 to 222 s each on 16 vCPUs (AMD EPYC).", "LDA levels on a fine mesh in VASP (20 atoms): 341 s on 16 vCPUs (AMD EPYC).", "HSE06 single point in VASP, 2 runs (20 atoms): 337 to 429 s each on 32 vCPUs (AMD EPYC).", "dielectric-dependent hybrid single point in VASP (20 atoms): 411 s on 32 vCPUs (AMD EPYC)."]}